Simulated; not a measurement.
{"formula": "RbEuO2", "space_group": "R-3m", "property": "effective masses", "method": {"name": "r²SCAN without spin–orbit coupling or phonons, as the bare bands' conductivity masses, averaged over each edge's carriers at 300 K", "program": "The DFT code and BoltzTraP2 26.3.1", "known_error": "We have no test on magnets or on bands as narrow as its electrons', whose masses depend strongly on the functional, and whose real carriers often hop as small polarons."}, "notes": ["A carrier's mass is the harmonic mean over directions.", "The distance to the next band is the least at one k-point, among the states within 0.1 eV of the edge.", "A density-of-states mass is that of one band with both spins which would hold as many carriers.", "Spin–orbit coupling on its heavy atoms can change the masses markedly.", "The moments are held in their order, which a real crystal may have lost at 300 K. Another order, even of nearly the same energy, can halve or double a heavy mass.", "Coordinates of k are in the reciprocal axes of the conventional cell.", "The remaining notes are on the crystal's structure and ground state.", "r²SCAN puts Eu's filled 4f levels too high, which narrows the gap of a compound of divalent Eu or closes it, and its volume can be 5% too small. It also binds trivalent Eu too weakly, by about 0.6 eV for each Eu atom beyond its usual error, in our test against measurement.", "Beside the open 4f shell of trivalent Ce, Eu or Yb, the gap in r²SCAN usually opens at the 4f levels, and was 4 to 8 times too narrow in our tests on five oxides.", "r²SCAN can choose the wrong magnetic order, or give one to a crystal that really has none."], "caution": "Some of these results are doubtful; see the notes after them.", "structure": {"cell": {"a": 3.581, "c": 19.412}, "sites": [["Rb", "3a", 0, 0, 0], ["Eu", "3b", 0, 0, 0.5], ["O", "6c", 0, 0, 0.2258]], "relaxed_in": "r²SCAN", "starting_structure": "a measured one from the Crystallography Open Database"}, "values": {"electron_mass_mₑ": 8.9, "electron_masses_by_direction_mₑ": {"in the ab plane": 6.8, "along c": 22}, "electron_density_of_states_mass_mₑ": 14, "effective_density_of_conduction_states_at_300_K_per_cm3": 1.3e+21, "conduction_bottom_at": "near k = (0.31, 0.32, 1.44)", "distance_to_the_next_conduction_band_of_its_spin_eV": 2.59, "distance_to_the_conduction_bottom_of_the_other_spin_eV": 2.8, "hole_mass_mₑ": 2.1, "hole_masses_by_direction_mₑ": {"in the ab plane": 1.4, "along c": 27}, "hole_density_of_states_mass_mₑ": 2.9, "effective_density_of_valence_states_at_300_K_per_cm3": 1.2e+20, "valence_top_at": "Γ", "distance_to_the_next_valence_band_of_its_spin_eV": 0.0, "distance_to_the_valence_top_of_the_other_spin_eV": 1.43}, "ground_state": {"method": "r²SCAN", "program": "dft", "energy_above_hull_meV_per_atom": 0, "magnetic_order": "ferromagnetic", "kind_of_order_is_decided_in_this_method": false}, "notes_on_the_results": {"notes": ["Two bands of one spin meet at the valence top.", "HSE06 puts the conduction bottom at zone-boundary point k = (0.5, 0, 0.5), so the electrons' masses may differ from these.", "The gap of these bands, 0.26 eV, is well under HSE06's, 3.18, so their edges may be other states than the real ones, or have other shapes.", "The remaining notes are on the crystal's structure and ground state.", "Its Eu has a moment of about 6 μB, which marks it as trivalent, or nearly so. The real trivalent ion has no moment in its ground state, since its orbital moment, which is left out here, cancels its spin. r²SCAN also puts its one empty majority-spin 4f level at or just above the Fermi level, which closes any real gap or makes it far too narrow.", "The magnetic order is undecided, since the lowest states are too close to rank with confidence."]}, "run_times": {"this_property": ["r²SCAN single point with band energies, 6 runs (4 atoms, 578 k-points, spin-polarised): from 9 s (bands at 1 k-point) to 17 s (bands at 264 k-points) on 4 vCPUs (AMD EPYC), summing to 79 s.", "BoltzTraP2, band interpolation and Boltzmann transport (4 atoms, 3 bands, 406 irreducible k-points): 11 s on 4 vCPUs (AMD EPYC).", "Together these used 6.0 vCPU-minutes."]}}